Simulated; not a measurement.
{"formula": "Zn2SiO4", "space_group": "Pnma", "property": "point defect", "of": {"defect": "N on O's site", "site": ["O", "4c", 0.0606, 0.25, 0.2383]}, "method": {"name": "r²SCAN supercell at one k-point, searched from several starting structures in PBEsol, corrected for its size, and set against HSE06's band edges", "program": "VASP 6.6.1, with our DFT code for the band edges and the permittivity, and pydefect 0.10.1 for the correction", "known_error": "Twenty-four acceptors' levels were 0.26 eV from measured ones on average, and mostly too deep; formation energies were 0.5 eV off for Schottky and Frenkel pairs, nearly all in halides, and a like calculation of neutral oxygen vacancies was 0.8 eV off."}, "notes": ["N₂ and O₂ are taken as no richer than at 1000 K and 1 bar, and all else is at 0 K.", "The remaining notes are on the crystal's structure and ground state.", "The measured crystal that matches it was made under high pressure, and may be only metastable at normal pressure.", "A real form can lie above another if it is made at high pressure or temperature. DFT can also misrank two forms, as r²SCAN puts rutile above anatase, and hcp Co above bcc.", "The gap in r²SCAN is typically 20 to 30% too narrow, by our tests."], "caution": "Some of these results are doubtful; see the notes after them.", "values": {"host_band_gap_eV": 4.71, "stable_charges": [1, 0, -1], "transition_levels": [{"charges": "+1/0", "above_valence_band_eV": 0.17, "below_conduction_band_eV": 4.53}, {"charges": "0/-1", "above_valence_band_eV": 3.04, "below_conduction_band_eV": 1.67}], "formation_energy_with_fermi_level_at_valence_band_top_eV": {"+1": 1.98, "0": 2.15, "-1": 5.19}, "formation_energy_with_fermi_level_in_mid_gap_eV": 2.15, "growth_for_these_energies": {"favours_the_defect": "most", "chemical_potentials_from_elements_at_0_K_eV": {"N": -1.03, "O": -3.34}, "in_equilibrium_with": ["N₂ gas at 1000 K and 1 bar", "elemental Zn", "solid SiO₂ from the Materials Project"]}, "unpaired_electrons": {"+1": 0, "0": 1, "-1": 0}, "capture_of_a_carrier": {"charge_before": -1, "captures": "hole", "zero_phonon_line_eV": 3.04, "relaxation_energy_eV": 0.92, "mean_phonon_energy_meV": 78, "huang_rhys_factor": 11.8, "classical_barrier_to_nonradiative_capture_eV": 1.23, "emission_peak_if_radiative_eV": 2.12, "emission_width_at_300_K_eV": 0.66}}, "structure": {"cell": {"a": 10.279, "b": 6.657, "c": 5.064}, "sites": [["Zn", "8d", 0.156, 0.0004, 0.1755], ["Si", "4c", 0.4079, 0.25, 0.1767], ["O", "4c", 0.0606, 0.25, 0.2383], ["O", "4c", 0.3878, 0.25, 0.8567], ["O", "8d", 0.1629, 0.5497, 0.795]], "relaxed_in": "r²SCAN", "starting_structure": "a measured one from the Crystallography Open Database"}, "ground_state": {"method": "r²SCAN", "program": "our DFT code", "energy_above_hull_meV_per_atom": 14, "magnetic_order": "none"}, "notes_on_the_results": {"notes": ["Charges from +1 to −1 were calculated, in a supercell of 112 atoms whose images lie 12.1 Å apart. There, at one mean-value k-point, away from Γ, VASP relaxed ten defect structures with PBEsol, and then, with r²SCAN, the best at each charge that the defect held. A relaxation stops, often at its first step in the second functional, once it is predicted to gain under 4 meV more in the first or 8 meV in the second, and that gain is counted. One that runs out of steps may have up to 50 meV left. The size correction (after Kumagai and Oba) uses a static permittivity of 6.2 to 6.8 by axis. Of three sites it is on the one that is lowest at a charge of −1, by 0.02 and 0.05 eV in PBEsol. Its other charges were started only there, and on another site its levels may differ.", "Aligned by the mean electrostatic potential, HSE06's valence-band top lies 0.92 eV below r²SCAN's, and its conduction-band bottom 0.41 eV above r²SCAN's, whose gap is 3.37 eV with the supercell's settings. Unless it is said below, a deep level stays put while those edges move, so its depth changes by that edge's shift.", "At a charge of −1, it has 1 Si at 1.64 Å and 2 Zn at 1.86 Å, where O had 1 Si at 1.63 Å and 2 Zn at 1.96 Å. At a charge of 0, with one unpaired electron and 81% of the atoms' spin on one N, it has 1 Si at 1.73 Å and 2 Zn at 1.94 Å, where O had 1 Si at 1.63 Å and 2 Zn at 1.96 Å. At a charge of +1, it has 1 Si at 1.73 Å and 2 Zn at 1.92 Å, where O had 1 Si at 1.63 Å and 2 Zn at 1.96 Å.", "At a charge of −1 the defect can capture a hole from the valence-band top, which frees 3.04 eV. The atoms then move, by 2.0 amu^½ Å in mass-weighted distance, and give 0.92 eV to phonons, so the emission peaks at 2.12 eV. Of that relaxation, 0.32 eV is the correction for the cell's size, mostly for the ions' polarisation beyond it. The motion and its forces are only those within the cell. By the forces that set off that motion, the phonons' mean energy is 78 meV, and so the Huang–Rhys factor is 12. That makes the band 0.63 eV wide at half its height in the cold, and 0.66 eV at 300 K. The two states' parabolas cross 1.2 eV up, which is the classical barrier to capture without light. Any error in HSE06's gap passes into these energies. Stiff modes rule the phonons' mean energy, so the Huang–Rhys factor is a lower bound. The hole is taken from its band's edge, though by this method it first traps itself in this crystal, by 0.57 eV, which would lower the zero-phonon line by as much. In our tests in GaN, this method's emission peaks were 0.15 to 0.9 eV too low.", "The level (+1/0) lies inside r²SCAN's own valence band, and would leave the gap if it moved with that edge to HSE06's. By this method, the last hole at a charge of +1 is bound hardly more deeply, if at all, than one that traps itself in the perfect crystal, which gains 0.57 eV with its self-interaction avoided. So it may belong or pass to the host, and that charge may not be stable. Only the nearest neighbours are listed, so longer bonds may be left out. HSE06 often makes so wide a gap too narrow, by a few tenths of an eV or, in the widest, by over 2 eV, so levels may lie further from one edge or both than is given, and one just inside the true gap may be missed. The edges' error also passes into the formation energies of charged states, and of those with a shallow or localised carrier.", "The remaining notes are on the crystal's structure and ground state.", "The crystal lies 14 meV per atom above another structure of this formula, a measured one (COD 9007627) in space group R-3."]}, "run_times": {"this_property": ["Our DFT code, r²SCAN single point (28 atoms, 36 k-points): 15 s on 4 vCPUs (AMD EPYC).", "Our DFT code, HSE06 single point (28 atoms, 18 k-points): 49 s on 16 vCPUs (AMD EPYC).", "Our DFT code, r²SCAN single point with band energies (28 atoms, 64 k-points, bands at 4 k-points): 20 s on 4 vCPUs (AMD EPYC).", "Our DFT code, r²SCAN DFPT Γ-point phonons, permittivity and Born charges with their ground state (28 atoms, 36 k-points, further k-points of its own for the field's response): 82 s on 16 vCPUs (AMD EPYC).", "pydefect, finite-size charge corrections, 11 runs: 2 to 3 s each on 4 vCPUs (AMD EPYC), summing to 29 s.", "Its runs, timed or not, include those on the perfect crystal, and any on an element, but not those behind its hull of competing phases."]}}